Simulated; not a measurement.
{"material": "amorphous Si₆₀B₂₂Al₁₈ oxide", "nominal_atomic_percent": {"Al": 6.43, "B": 7.86, "O": 64.29, "Si": 21.43}, "how_its_cells_were_made": "The learned potential PET-MAD-S 1.6 cooled 6 melts of about 98 atoms (starting temperature 4300 to 4500 K) at 120 K/ps, with its pressure corrected to DFT's, to 45% of their starting temperature, and then to 300 K in a few ps. VASP, in r²SCAN+rVV10 without spin, then relaxed each glass's atoms and volume at 0 K. Springs kept the hot anions from pairing. So fast a quench leaves more disorder than a real glass has, and the composition may really crystallise or unmix.", "cell": "Number 2 of 6. One cell's values scatter about the glass's.", "atoms_in_the_cell": {"Al": 7, "B": 7, "O": 63, "Si": 21}, "structure": {"method": "A learned potential's quench, last relaxed in r²SCAN+rVV10 by our DFT code.", "cubic_cell_side_angstrom": 11.29, "positions_angstrom": {"Al": [[10.13, 11.06, 10.69], [10.05, 5.94, 5.26], [0.29, 3.25, 1.96], [8.14, 0.05, 1.75], [9.09, 2.63, 0.02], [7.05, 6.77, 0.72], [1.45, 6.63, 9.47]], "B": [[2.38, 4.01, 6.52], [10.15, 1.33, 6.11], [4.39, 2.95, 0.49], [9.09, 10.91, 4.55], [6.31, 10.11, 8.58], [3.05, 7.04, 2.68], [3.34, 0.25, 10.35]], "O": [[8.7, 10.86, 3.27], [7.12, 10.32, 9.65], [2.6, 2.94, 5.71], [2.89, 1.07, 4.0], [1.71, 10.84, 2.23], [6.05, 5.61, 11.2], [7.49, 7.79, 6.23], [9.71, 0.86, 7.35], [3.29, 5.01, 6.5], [10.78, 2.55, 6.04], [2.13, 0.32, 10.96], [2.77, 6.75, 8.43], [8.9, 8.35, 9.99], [1.27, 4.06, 7.34], [9.61, 8.72, 7.55], [6.77, 3.59, 6.27], [1.4, 2.1, 1.47], [7.72, 2.24, 8.28], [8.4, 4.38, 2.28], [1.71, 5.78, 10.93], [5.08, 2.39, 7.91], [9.95, 7.66, 5.23], [3.41, 0.6, 9.02], [4.47, 11.15, 11.02], [10.21, 5.1, 6.76], [9.91, 0.67, 4.95], [0.23, 5.5, 4.39], [10.32, 3.85, 0.67], [4.34, 1.89, 1.34], [9.45, 1.36, 10.07], [8.68, 9.99, 5.47], [8.54, 5.46, 4.54], [10.41, 2.99, 3.2], [6.19, 4.54, 3.84], [3.96, 7.61, 3.49], [3.37, 3.88, 0.51], [10.29, 3.17, 8.51], [8.7, 1.83, 1.59], [6.37, 4.43, 8.82], [10.55, 6.12, 2.05], [1.37, 4.73, 2.06], [7.73, 2.49, 4.03], [6.08, 8.86, 8.12], [7.07, 6.65, 2.47], [3.47, 6.25, 1.64], [4.3, 10.78, 2.41], [5.15, 8.85, 5.53], [0.02, 7.47, 9.24], [10.77, 10.06, 9.5], [1.68, 7.19, 2.88], [6.83, 8.44, 0.31], [11.02, 0.32, 0.72], [2.89, 9.78, 4.41], [5.38, 3.07, 10.88], [5.11, 6.74, 7.05], [8.67, 6.17, 0.29], [2.9, 7.59, 5.92], [8.72, 10.4, 0.32], [5.76, 11.17, 7.95], [6.52, 0.28, 1.35], [7.88, 3.65, 10.79], [3.79, 0.72, 6.43], [5.09, 2.3, 4.72]], "Si": [[6.41, 3.21, 4.75], [3.5, 6.53, 7.02], [8.95, 8.53, 6.1], [9.27, 1.91, 8.49], [8.85, 2.83, 2.93], [3.72, 8.48, 4.85], [1.27, 0.56, 1.04], [7.81, 9.29, 10.71], [4.96, 0.37, 1.21], [2.94, 10.93, 3.27], [10.19, 8.62, 9.04], [4.51, 0.87, 7.87], [10.97, 3.76, 7.12], [6.48, 3.19, 7.81], [2.55, 5.17, 0.86], [6.42, 4.26, 10.44], [9.5, 5.23, 1.2], [5.98, 8.06, 6.71], [7.46, 5.45, 3.4], [0.61, 5.99, 2.96], [3.61, 1.79, 5.23]]}}, "density": {"method": "The volume that VASP's r²SCAN+rVV10 gave after the learned potential's quench.", "known_error": "It was 4% from the measured density (root mean square) in 45 oxide glasses and dense films.", "g_per_cm3": 2.15}, "thermal_conductivity": {"method": "Calculated by the harmonic theory of Allen and Feldman, in r²SCAN+rVV10 without spin, by our plane-wave PAW DFT code. That relaxed the cell's atoms again at its volume, to 0.003 eV/Å, and found its force constants by perturbation theory, at 500 eV and Γ. They were interpolated to 4×4×4 wavevectors, with the long-ranged forces of the Born charges. A mode's diffusivity sums its couplings to the others by the heat flux, and we gave that sum's delta function a Gaussian's standard deviation of 1.6 meV, which is four spacings of the lower half of the modes. The modes have Bose–Einstein statistics, and the structure is frozen at every temperature. Anharmonicity, the long free paths of sound waves, any electrons' heat and a film's interfaces are left out.", "known_error": "It usually reads low, and it failed its check on films. For about 55 bulk oxide glasses at room temperature, it gave a median 0.8 of the measured value, and 0.65 to 1.1 for eight in ten. About a quarter of those were measured as diffusivities, which we multiplied by our own heat capacities. For 19 oxide and nitride films the median was 0.8 too, but that range was 0.5 to 1.6, and it predicted the changes between one laboratory's films no better than assuming none. In–Zn and In–Ga–Zn oxides read 0.45 to 0.75, and no oxide of Hf or Zr could be checked. Other temperatures are nearly unchecked, and the cold values can be much lower still, as Si₃N₄'s was at 100 K.", "at_300_k_w_per_m_k": 0.773, "along_x_y_and_z_at_300_k_w_per_m_k": [0.791, 0.64, 0.888], "by_temperature_w_per_m_k": {"100 K": 0.391, "150 K": 0.535, "200 K": 0.639, "250 K": 0.715, "300 K": 0.773, "400 K": 0.854, "500 K": 0.905, "600 K": 0.939}}, "dielectric_response": {"method": "Perturbation theory in r²SCAN+rVV10 by our DFT code, on a shifted 2×2×2 mesh, with the ions' part from the harmonic modes at Γ. One soft mode can dominate that part in a cell.", "known_error": "These weren't themselves checked against measurements. In 356 oxide cells both constants were a median 2% above those of a method in VASP, whose static constant erred by about 25% against measured oxides. That one was 1.6 to 1.8 times too high for five of nine films with much La or Zr, and only 0.4 to 0.6 of the four highest measured constants, those of Nb₂O₅, SrTa₂O₆, LaLuO₃ and a bismuth borate.", "electronic_dielectric_constant": 2.16, "static_dielectric_constant": 3.91, "mean_born_charges_e": {"Al": 2.64, "B": 2.24, "O": -1.59, "Si": 3.14}}, "run_times": ["r²SCAN+rVV10 relaxation, perturbation theory with a field and Allen–Feldman sums in our DFT code (98 atoms): 421 s on 16 vCPUs (AMD EPYC)."]}